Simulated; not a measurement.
{"formula": "ScHfN", "space_group": "P3m1", "property": "relaxed structure and formation energy", "method": {"name": "r²SCAN", "program": "dft", "known_error": "On compounds other than oxides and halides in our tests, it missed measured formation enthalpies by 0.06 eV per atom and volumes by 1.6% on average. Its competing phases and elements may have used any of our builds. Put on one zero, their energies agreed within 0.13 meV per atom in nine of ten, but about one magnetic run in fifty ended in another state."}, "notes": ["A learned potential took the relaxation's first steps, and DFT finished it. No distortion of lower symmetry was looked for, except any that an order of spins or orbitals brings, so the crystal may be unstable against one.", "The values with spin–orbit coupling rest on a further run, with no atom moved and the spins started along c. All the others leave it out.", "The hull is built from a list of measured and predicted phases of these elements, in the same method. Most of those were relaxed by a learned potential and then loosely by DFT, which in a few left the potential's cell as it was.", "In our tests the cohesive energies of 22 transition metals missed by 0.4 eV per atom on average, and a compound carries its elements' errors in proportion.", "The states at the Fermi level are averaged over about 0.1 eV.", "The formation energy is relative to hcp Sc (ferromagnetic in r²SCAN, unlike the real metal; the moments lower that metal by about 40 meV per Sc atom), hcp Hf and N₂ molecules.", "Our list of phases has no other structure of this formula, so none was compared.", "r²SCAN can give a metal moments that are too large, or that the real one lacks, and can choose the wrong order."], "caution": "Some of these results are doubtful; see the notes after them.", "structure": {"cell": {"a": 3.215, "c": 5.27}, "sites": [["Sc", "1a", 0, 0, 0], ["Hf", "1b", "1/3", "2/3", 0.471], ["N", "1c", "2/3", "1/3", 0.235]], "relaxed_in": "r²SCAN", "before_relaxation": {"source": "a calculated one from the Alexandria database", "space_group": "P3m1", "cell": {"a": 3.229, "c": 5.28}, "sites": [["Sc", "1a", 0, 0, 0], ["Hf", "1b", "1/3", "2/3", 0.4687], ["N", "1c", "2/3", "1/3", 0.2369]]}}, "values": {"formation_energy_eV_per_atom": -1.357, "energy_above_hull_meV_per_atom": 109, "cohesive_energy_eV_per_atom": 6.42, "band_gap_eV": 0.0, "states_at_fermi_level_per_eV_per_atom": 0.46, "unenhanced_sommerfeld_coefficient_mJ_per_K2_per_mol_of_atoms": 1.09, "density_g_per_cm3": 8.36, "volume_Å3_per_atom": 15.73, "magnetic_order": "ferromagnetic", "kind_of_order_is_decided_in_this_method": false, "net_moment_μB_per_formula_unit": 0.33, "formation_energy_with_spin_orbit_eV_per_atom": -1.359, "band_gap_with_spin_orbit_eV": 0.0, "states_at_fermi_level_with_spin_orbit_per_eV_per_atom": 0.48, "dimensions_of_bonding": 3, "is_polar": true, "nearest_neighbours_Å": {"Hf–N": 2.23, "Sc–N": 2.23}, "neighbours": {"Sc": "3 N at 2.23 Å, 6 Hf (3 at 3.10 and 3 at 3.35 Å) and 6 Sc at 3.22 Å", "Hf": "3 N at 2.23 Å, 6 Sc (3 at 3.10 and 3 at 3.35 Å) and 6 Hf at 3.22 Å", "N": "3 Sc at 2.23 Å and 3 Hf at 2.23 Å [NSc₃Hf₃ octahedron]"}, "lowest_mixture_of_other_formulas": [{"formula": "Sc5HfN6", "space_group": "C2/m", "share_of_atoms": 0.471, "formation_energy_eV_per_atom": -2.196, "structure_is_from": "Alexandria"}, {"formula": "ScHf15", "space_group": "P-6m2", "share_of_atoms": 0.314, "formation_energy_eV_per_atom": -0.004, "structure_is_by_analogy": true}, {"formula": "Sc6N5", "space_group": "C2/m", "share_of_atoms": 0.216, "formation_energy_eV_per_atom": -2.002, "structure_is_from": "Alexandria"}], "energy_above_that_mixture_meV_per_atom": 109}, "notes_on_the_results": {"notes": ["Through its 3 N, Sc shares edges with 3 Hf, and corners with 6 Sc (Sc–N–Sc 92°) and 3 Hf. Through its 3 N, Hf shares edges with 3 Sc, and corners with 3 Sc and 6 Hf (Hf–N–Hf 92°).", "The magnetic order is undecided, since a rougher run with opposed spins, which are slight within the atomic spheres, ended near or below parallel spins and wasn't followed up."]}, "run_times": {"relaxation_and_ground_state": ["The learned potential PET-MAD, first guess at the structure, which DFT may not use (3 atoms): 13 s on 4 vCPUs (Intel Xeon).", "r²SCAN single point, 10 runs: from 4 s (3 atoms, 240 k-points, spin-polarised) to 1.9 min (6 atoms, 576 k-points, spin-polarised, light settings) on 4 vCPUs, summing to 4.9 min.", "r²SCAN relaxation, 4 runs (3 atoms): from 12 s (972 k-points, 6 steps) to 57 s (5,616 k-points, spin-polarised, 5 steps) on 4 vCPUs, summing to 2.0 min.", "r²SCAN single point with band energies (3 atoms, 5,616 k-points, bands at 529 k-points, spin-polarised): 37 s on 4 vCPUs (AMD EPYC).", "r²SCAN single point with density of states (3 atoms, 3,564 k-points, spin-polarised): 42 s on 4 vCPUs (Intel Xeon Platinum 8488C).", "r²SCAN+SOC single point with density of states (3 atoms, 3,564 k-points): 5.8 min on 4 vCPUs (Intel Xeon Platinum 8375C).", "Together these used 57 vCPU-minutes."]}}